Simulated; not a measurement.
{"material": "amorphous SiO₂/largely crystalline HfO₂ with an oxide layer of 75% Eu and 25% Pr", "family": "dipole layers between amorphous silica and largely crystalline hafnia", "design": {"dopant": "Eu", "codopant": "Pr", "share": 25}, "added_cations_1e14_per_cm2": {"Eu": 5.44, "Pr": 1.81}, "method": "Learned potentials made this structure. NEP89 quenched the two films, and PET-MAD relaxed them, and then, with every mass set to 25 u, melted the middle of the stack at 5000 K, held it at 3200 K for 4.5 ps, cooled it to 1400 K in 9 ps and then to 100 K, and relaxed it. r²SCAN in VASP at 420 eV (PAW, Γ point, dipole correction) then relaxed it for up to 12 steps, towards 0.12 eV/Å. Atoms tagged 0 stayed where the potentials put them, and those tagged 2 moved as one body. A threshold shift is the vacuum step of a blank, which is the same stack with a layer of HfO₂, less this stack's. The learned potential is poor for open 4f shells, so it melted Y in place of Eu, and only the DFT relaxation tells the two apart. There Eu is trivalent, with its 4f electrons held in the core, so their levels are left out of the gap. The learned potential is poor for open 4f shells, so it melted La in place of Pr, and only the DFT relaxation tells the two apart. There Pr is trivalent, with its 4f electrons held in the core, so their levels are left out of the gap. Our DFT code has no PAW file of Eu, Gd or Yb with 4f in the core, so VASP calculated these cells. The undoped ones are our DFT code's.", "check_against_measurements": "This method missed its check: for six elements, differences between mean shifts were 0.32 V off, where 0.25 was allowed and predicting no change gives 0.44. That supports a large change's direction, and not its size. The other quantities are unchecked. No measured shift was compared for Eu. No measured shift was compared for Pr.", "limits": "There is no silicon channel, gate metal or fixed charge, and the layer was put at the interface by hand. The potentials have no explicit long-range electrostatics. PET-MAD's energies favour large dipoles more than r²SCAN's do, so it probably exaggerates differences between layers. The slab's free faces can set its gap. The melt's height is fixed by an assumed volume for each oxide, which the added thickness mostly repeats.", "note": "This is one small glass. Its step scatters from glass to glass by 0.6 to 1.2 V, depending on the layer, so only the mean of many is a prediction. A state's shares are of its weight inside VASP's PAW spheres, and another division would give other shares.", "caution": "Some of these results are doubtful; see the notes after them.", "zero_of_the_shifts": "The blank only adds HfO₂ to HfO₂, which should shift nothing, yet its vacuum step lies 0.26 ± 0.05 V from that of the stack with no layer, for an unknown cause. So the zero of these shifts is unsure by about that much, and those from the blank were mostly more negative than the measured ones.", "threshold_shift_of_all_cells_V": {"mean": -0.383, "standard_error": 0.066, "cells": 128, "mean_from_the_stack_with_no_layer": -0.118}, "r2SCAN": {"vacuum_step_hafnia_less_silica_eV": -0.897, "slab_gap_eV": 4.185, "highest_filled_state_shares": {"Si": 0.0, "O": 0.92, "Hf": 0.04, "Eu": 0.04, "Pr": 0.01}, "lowest_empty_state_shares": {"Si": 0.0, "O": 0.14, "Hf": 0.78, "Eu": 0.06, "Pr": 0.01}, "threshold_shift_V": -0.344, "largest_force_left_eV_per_angstrom": 0.514, "dopants": {"Eu": {"effective_coordination_number": 5.56, "oxygen_bond_angstrom": 2.331, "share_of_its_oxygens_on_Si": 0.48, "share_of_its_oxygens_on_Hf": 0.43}, "Pr": {"effective_coordination_number": 6.11, "oxygen_bond_angstrom": 2.44, "share_of_its_oxygens_on_Si": 0.57, "share_of_its_oxygens_on_Hf": 0.36}}, "Si_O_Si_bridges": 43, "oxygens_on_one_Si": 10, "O_O_bonds": 0}, "structure_from_the_learned_potentials": {"cell_angstrom": [10.5, 10.5, 29.0], "elements": "Si Si O O O O Si Si O Si Si Si O O Si O O O O O Si Si Si O Si Si O O Si Si O Si O O O O O Si Si O O O O O O O O O O O Si O Si O O O Si O O O Si O O O O O O O O Si Si O O O O O Hf Hf Hf O O O Hf O O O O O Hf O Hf O Hf O O O O Hf O O Hf O Hf Hf Hf O O Hf Hf O Hf O O O O O Hf O O O O O Hf Hf Hf O Hf O Hf O O O O O O Hf O O O O O Hf O Hf Eu O O O Eu O Eu O O Eu O O Pr Eu O O Pr Eu O O", "tags": "11101110100010000010101010011111000100001110011001001010010111100110010111211111121212222121212112221222111211222212111221212112221111222222112111111111111111111111", "positions_angstrom": [[1.671, 1.402, 11.474], [8.014, 1.183, 9.142], [1.8, 5.603, 9.526], [2.651, 1.291, 7.165], [3.899, 6.635, 12.459], [9.117, 9.52, 12.002], [2.835, 7.798, 12.012], [8.625, 1.405, 6.056], [6.529, 6.109, 13.851], [2.862, 2.906, 7.096], [1.826, 6.92, 8.449], [10.411, 3.842, 6.006], [3.459, 8.494, 10.702], [6.499, 3.457, 7.329], [7.624, 4.631, 7.373], [4.256, 3.054, 6.174], [7.015, 5.874, 6.549], [8.949, 10.359, 5.633], [6.846, 8.582, 12.883], [7.37, 8.236, 5.508], [9.266, 0.61, 11.808], [3.783, 0.12, 7.203], [2.518, 4.137, 9.906], [3.461, 9.398, 6.172], [7.993, 8.326, 11.783], [7.291, 8.768, 8.714], [8.755, 1.414, 7.699], [9.239, 4.249, 11.114], [8.005, 2.287, 14.148], [7.83, 4.086, 10.352], [7.237, 1.544, 15.351], [3.542, 5.03, 12.474], [2.096, 7.242, 5.303], [6.136, 8.044, 7.824], [7.091, 1.838, 5.57], [2.163, 4.688, 13.244], [9.135, 4.276, 6.919], [0.604, 6.722, 5.79], [6.324, 7.329, 6.36], [3.176, 3.6, 8.554], [2.672, 1.107, 12.767], [0.24, 1.187, 12.199], [7.394, 2.545, 9.821], [7.843, 4.937, 8.937], [9.776, 2.42, 5.424], [7.547, 8.157, 10.205], [1.53, 8.397, 9.074], [1.421, 3.504, 6.589], [3.222, 7.095, 7.625], [8.8, 7.022, 12.332], [3.409, 7.758, 6.147], [8.639, 8.682, 7.755], [6.353, 4.744, 13.025], [4.869, 7.239, 5.638], [1.355, 7.277, 11.98], [10.0, 7.893, 5.525], [8.78, 8.806, 6.106], [1.934, 0.217, 10.392], [7.026, 10.352, 8.962], [6.657, 4.642, 11.42], [2.884, 10.395, 13.874], [4.74, 4.35, 13.351], [1.752, 2.875, 10.705], [5.224, 0.85, 6.978], [3.758, 9.966, 8.664], [4.275, 0.031, 14.668], [3.664, 4.53, 10.957], [0.204, 5.249, 5.169], [0.657, 6.54, 7.407], [2.639, 9.438, 9.688], [5.748, 2.313, 6.457], [9.163, 0.821, 10.216], [1.378, 5.66, 16.593], [3.945, 2.456, 19.493], [8.055, 2.427, 23.825], [1.53, 4.103, 18.571], [7.763, 5.902, 18.208], [5.212, 4.093, 19.662], [5.323, 7.86, 19.699], [3.69, 7.694, 18.47], [9.46, 2.768, 14.717], [2.805, 5.932, 23.819], [10.242, 7.678, 19.598], [10.496, 2.43, 23.768], [1.22, 0.606, 18.063], [8.057, 5.926, 23.82], [2.798, 9.431, 23.823], [10.45, 7.682, 21.811], [9.201, 7.679, 23.398], [1.237, 6.126, 20.098], [6.614, 9.427, 22.298], [6.408, 0.818, 18.05], [9.202, 0.676, 23.4], [3.994, 5.091, 18.506], [7.727, 4.173, 22.008], [6.658, 4.052, 18.232], [1.134, 9.436, 20.156], [3.948, 0.678, 23.398], [5.2, 0.677, 21.813], [7.73, 0.674, 22.012], [2.455, 2.355, 17.999], [5.201, 7.676, 21.811], [3.948, 7.68, 23.395], [3.951, 4.179, 23.4], [10.293, 0.613, 19.639], [9.03, 0.756, 17.784], [1.115, 2.261, 20.138], [1.365, 5.932, 22.292], [8.177, 9.152, 17.431], [6.191, 5.945, 20.132], [6.615, 5.926, 22.297], [7.728, 7.678, 22.01], [5.2, 4.177, 21.815], [10.452, 0.678, 21.812], [1.224, 7.951, 17.98], [10.497, 5.931, 23.765], [2.303, 6.068, 18.37], [6.376, 9.515, 20.176], [6.706, 7.663, 18.248], [2.478, 7.682, 22.004], [2.48, 0.681, 22.007], [3.889, 9.561, 20.11], [6.614, 2.424, 22.298], [7.782, 2.32, 18.5], [1.362, 9.431, 22.293], [9.101, 2.295, 19.988], [5.097, 0.674, 19.659], [10.492, 9.431, 23.768], [1.365, 2.43, 22.295], [2.803, 2.431, 23.824], [3.907, 2.884, 16.58], [9.153, 9.387, 19.508], [9.18, 5.789, 19.737], [3.781, 0.408, 17.882], [5.239, 9.427, 23.766], [9.202, 4.175, 23.396], [5.245, 2.427, 23.772], [5.247, 5.931, 23.771], [8.05, 9.427, 23.831], [2.479, 4.18, 22.008], [9.24, 3.793, 17.951], [10.37, 4.006, 19.701], [10.451, 4.176, 21.81], [2.556, 9.443, 18.667], [10.464, 5.656, 12.288], [7.202, 3.606, 13.748], [8.242, 1.352, 12.825], [6.937, 8.725, 15.882], [8.299, 7.318, 14.62], [9.611, 9.043, 15.908], [2.947, 4.524, 15.394], [3.107, 8.943, 13.141], [1.678, 10.033, 14.903], [1.176, 7.665, 15.57], [9.171, 7.44, 17.888], [8.157, 5.705, 16.262], [5.124, 8.031, 14.437], [5.244, 1.206, 16.191], [1.318, 2.845, 16.232], [6.437, 2.345, 20.159], [10.467, 0.867, 15.816], [10.018, 4.494, 15.995], [10.3, 6.241, 14.492], [3.272, 6.801, 15.324]]}, "structure_after_r2SCAN": {"cell_angstrom": [10.5, 10.5, 29.0], "elements": "Si Si O O O O Si Si O Si Si Si O O Si O O O O O Si Si Si O Si Si O O Si Si O Si O O O O O Si Si O O O O O O O O O O O Si O Si O O O Si O O O Si O O O O O O O O Si Si O O O O O Hf Hf Hf O O O Hf O O O O O Hf O Hf O Hf O O O O Hf O O Hf O Hf Hf Hf O O Hf Hf O Hf O O O O O Hf O O O O O Hf Hf Hf O Hf O Hf O O O O O O Hf O O O O O Hf O Hf Eu O O O Eu O Eu O O Eu O O Pr Eu O O Pr Eu O O", "tags": "11101110100010000010101010011111000100001110011001001010010111100110010111211111121212222121212112221222111211222212111221212112221111222222112111111111111111111111", "positions_angstrom": [[1.768, 1.402, 11.424], [8.036, 1.165, 9.143], [1.81, 5.6, 9.529], [2.651, 1.291, 7.165], [4.117, 6.648, 12.363], [9.28, 9.441, 11.896], [2.997, 7.784, 11.99], [8.625, 1.405, 6.056], [6.74, 6.083, 13.859], [2.862, 2.906, 7.096], [1.826, 6.92, 8.449], [10.411, 3.842, 6.006], [3.542, 8.617, 10.73], [6.499, 3.457, 7.329], [7.624, 4.631, 7.373], [4.256, 3.054, 6.174], [7.015, 5.874, 6.549], [8.949, 10.359, 5.633], [7.039, 8.542, 12.798], [7.37, 8.236, 5.508], [9.402, 0.536, 11.741], [3.783, 0.12, 7.203], [2.567, 4.151, 9.909], [3.461, 9.398, 6.172], [8.151, 8.245, 11.686], [7.291, 8.768, 8.714], [8.755, 1.414, 7.699], [9.342, 4.125, 11.006], [8.426, 2.372, 13.998], [7.9, 4.044, 10.32], [8.069, 1.642, 15.417], [3.73, 5.051, 12.397], [2.096, 7.242, 5.303], [6.136, 8.044, 7.824], [7.091, 1.838, 5.57], [2.383, 4.709, 13.208], [9.135, 4.276, 6.919], [0.604, 6.722, 5.79], [6.324, 7.329, 6.36], [3.176, 3.6, 8.554], [2.869, 1.054, 12.607], [0.368, 1.102, 12.178], [7.409, 2.519, 9.808], [7.843, 4.937, 8.937], [9.776, 2.42, 5.424], [7.602, 8.111, 10.152], [1.555, 8.382, 9.104], [1.421, 3.504, 6.589], [3.222, 7.095, 7.625], [8.959, 6.931, 12.18], [3.409, 7.758, 6.147], [8.639, 8.682, 7.755], [6.54, 4.729, 13.034], [4.869, 7.239, 5.638], [1.539, 7.223, 11.893], [10.0, 7.893, 5.525], [8.78, 8.806, 6.106], [1.922, 0.264, 10.283], [7.026, 10.352, 8.962], [6.802, 4.63, 11.429], [3.16, 10.413, 13.758], [4.917, 4.35, 13.276], [1.803, 2.919, 10.742], [5.224, 0.85, 6.978], [3.758, 9.966, 8.664], [4.64, 0.025, 14.355], [3.78, 4.548, 10.876], [0.204, 5.249, 5.169], [0.657, 6.54, 7.407], [2.648, 9.453, 9.688], [5.748, 2.313, 6.457], [9.23, 0.797, 10.166], [1.755, 5.669, 16.383], [4.495, 2.411, 19.194], [8.6, 2.404, 23.508], [2.136, 4.062, 18.292], [8.209, 5.956, 18.017], [5.719, 4.061, 19.334], [5.81, 7.851, 19.431], [4.156, 7.654, 18.279], [9.919, 2.978, 14.198], [3.351, 5.908, 23.501], [10.743, 7.677, 19.293], [11.042, 2.407, 23.45], [1.749, 0.558, 17.803], [8.602, 5.902, 23.502], [3.344, 9.408, 23.505], [10.996, 7.659, 21.494], [9.747, 7.656, 23.08], [1.754, 6.09, 19.787], [7.16, 9.404, 21.98], [7.037, 0.708, 17.856], [9.748, 0.653, 23.082], [4.521, 5.053, 18.144], [8.273, 4.15, 21.691], [7.201, 4.039, 17.981], [1.659, 9.416, 19.876], [4.494, 0.655, 23.08], [5.746, 0.654, 21.496], [8.275, 0.651, 21.694], [2.977, 2.263, 17.741], [5.747, 7.653, 21.493], [4.494, 7.656, 23.077], [4.497, 4.156, 23.082], [10.826, 0.606, 19.376], [9.584, 0.759, 17.621], [1.664, 2.237, 19.826], [1.911, 5.908, 21.974], [8.544, 9.291, 17.294], [6.715, 5.928, 19.811], [7.16, 5.902, 21.979], [8.274, 7.655, 21.692], [5.746, 4.154, 21.497], [10.998, 0.655, 21.494], [1.703, 7.948, 17.722], [11.043, 5.908, 23.447], [2.815, 6.057, 18.063], [6.906, 9.475, 19.885], [7.141, 7.679, 17.966], [3.024, 7.659, 21.686], [3.026, 0.658, 21.689], [4.417, 9.542, 19.853], [7.16, 2.401, 21.98], [8.336, 2.326, 18.261], [1.908, 9.408, 21.975], [9.652, 2.31, 19.746], [5.633, 0.636, 19.384], [11.038, 9.408, 23.45], [1.911, 2.407, 21.977], [3.349, 2.408, 23.506], [4.455, 2.695, 16.343], [9.674, 9.388, 19.292], [9.722, 5.772, 19.416], [4.356, 0.308, 17.635], [5.785, 9.404, 23.448], [9.748, 4.152, 23.078], [5.791, 2.404, 23.454], [5.793, 5.908, 23.453], [8.596, 9.404, 23.513], [3.025, 4.157, 21.691], [9.806, 3.718, 17.692], [10.941, 3.998, 19.389], [10.997, 4.153, 21.492], [3.073, 9.41, 18.418], [10.654, 5.527, 12.19], [7.284, 3.486, 13.743], [8.39, 1.294, 12.762], [7.116, 9.091, 15.784], [8.589, 7.434, 14.531], [9.864, 9.184, 15.708], [3.452, 4.431, 15.312], [3.192, 8.829, 13.232], [2.017, 10.201, 14.878], [1.574, 7.728, 15.342], [9.573, 7.514, 17.644], [8.514, 5.723, 16.076], [5.39, 8.074, 14.377], [5.885, 0.983, 15.919], [1.808, 2.811, 16.016], [6.959, 2.331, 19.866], [10.774, 1.005, 15.624], [10.437, 4.552, 15.729], [10.58, 6.378, 14.324], [3.7, 6.824, 15.33]]}, "notes_on_the_results": {"known_limit": "Where our DFT code holds a lanthanide's 4f shell in the core, it uses pslibrary's PAW files with an added f projector. That projector was set by agreement with VASP, so a repeat in VASP isn't wholly independent. "}, "run_times": ["melt and quench of 2 cells with the learned potential PET-MAD, 64 runs (164 atoms): 2,054 to 5,279 s each on 4 vCPUs (AMD EPYC, Intel Xeon).", "r²SCAN relaxation in VASP, 128 runs (164 atoms): 1,186 to 5,922 s each on 16 vCPUs (AMD EPYC, Intel Xeon).", "HSE06 single point in VASP, 4 runs (164 atoms): 1,214 to 2,394 s each on 16 vCPUs (AMD EPYC)."]}